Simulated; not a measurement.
{"formula": "YNbO2(TeO3)2", "space_group": "Cmce", "property": "effective masses", "method": {"name": "r²SCAN without spin–orbit coupling or phonons, as the bare bands' conductivity masses, averaged over each edge's carriers at 300 K", "program": "The DFT code and BoltzTraP2 26.3.1"}, "notes": ["A carrier's mass is the harmonic mean over directions.", "The distance to the next band is the least at one k-point, among the states within 0.1 eV of the edge.", "Values are capped at 50 mₑ. A heavier mass is only rough, and the interpolation's noise can make it far too light.", "Coordinates of k are in the reciprocal axes of the conventional cell.", "The remaining notes are on the crystal's structure and ground state.", "The gap in r²SCAN is typically 20 to 30% too narrow, by our tests."], "caution": "Some of these results are doubtful; see the notes after them.", "structure": {"cell": {"a": 7.616, "b": 8.015, "c": 21.968}, "sites": [["Y", "8d", 0.2476, 0, 0], ["Nb", "8e", 0.25, 0.0043, 0.25], ["Te", "8f", 0, 0.1781, 0.1307], ["Te", "8f", 0, 0.1922, 0.3936], ["O", "8e", 0.25, 0.2793, 0.25], ["O", "8f", 0, 0.0153, 0.5645], ["O", "8f", 0, 0.0289, 0.2703], ["O", "8f", 0, 0.0707, 0.0555], ["O", "16g", 0.1858, 0.0403, 0.1605], ["O", "16g", 0.1902, 0.2424, 0.9432]], "relaxed_in": "r²SCAN", "starting_structure": "a calculated one from the Materials Project"}, "values": {"electron_mass_mₑ": 4.5, "electron_masses_by_direction_mₑ": {"along a": 1.7, "along b": 15, "along c": "over 50"}, "electron_density_of_states_mass_mₑ": 6.8, "effective_density_of_conduction_states_at_300_K_per_cm3": 4.5e+20, "conduction_bottom_at": "zone-boundary point k = (0, 1, 0)", "distance_to_the_next_conduction_band_eV": 0.0, "hole_mass_mₑ": 2.0, "hole_masses_by_direction_mₑ": {"along b": 1.1, "along a": 1.7, "along c": "over 50"}, "hole_density_of_states_mass_mₑ": 2.7, "effective_density_of_valence_states_at_300_K_per_cm3": 1.1e+20, "valence_top_at": "Γ", "distance_to_the_next_valence_band_eV": 0.0}, "ground_state": {"method": "r²SCAN", "program": "dft", "energy_above_hull_meV_per_atom": 0, "magnetic_order": "none"}, "notes_on_the_results": {"notes": ["Electrons, whose edge lies at the zone-boundary point k = (0, 1, 0): 1.68 mₑ along a, 14.8 along b and 110 along c, with a harmonic mean of 4.47. Their density-of-states mass, with all bands and valleys, is 6.82 mₑ. At the edge's own wavevector, the next band lies 0.01 eV higher. Among the states within 0.1 eV of the edge, that vertical distance falls to zero.", "Holes, whose edge lies at Γ: 1.11 mₑ along b, 1.70 along a and 110 along c, with a harmonic mean of 2.00. Their density-of-states mass, with all bands and valleys, is 2.70 mₑ. At the edge's own wavevector, the next band lies 0.01 eV lower. Among the states within 0.1 eV of the edge, that vertical distance falls to zero."], "on_the_method": {"known_error": "We have no test on bands as narrow as its electrons', whose masses depend strongly on the functional, and whose real carriers often hop as small polarons, while in our tests the holes' masses of nine semiconductors were 13% off HSE06's."}}, "run_times": {"this_property": ["r²SCAN single point with band energies, 5 runs (48 atoms, 16 k-points): from 25 s (bands at 31 k-points) to 2.5 min (bands at 320 k-points) on 16 vCPUs (AMD EPYC), summing to 8.1 min.", "r²SCAN single point with band energies (48 atoms, 16 k-points, bands at 1 k-point): 28 s on 4 vCPUs (AMD EPYC).", "BoltzTraP2, band interpolation and Boltzmann transport (48 atoms, 6 bands, 363 irreducible k-points): 2 s on 4 vCPUs (AMD EPYC).", "Together these used 2.2 vCPU-hours."]}}